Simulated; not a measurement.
{"formula": "In2TeO6", "space_group": "P321", "property": "point defect", "of": {"defect": "Cl on O's site", "site": ["O", "6g", 0.2206, 0.46, 0.7148]}, "method": {"name": "HSE06 supercell at one k-point, with the atoms held where r²SCAN left them after a search in PBEsol, and corrected for its size", "program": "VASP 6.6.1, with our DFT code for the band gap and the permittivities, and pydefect 0.10.1 for the correction"}, "notes": ["Charges from +1 to −1 were calculated, in a supercell of 81 atoms whose images lie 10.2 Å apart. There, at one mean-value k-point, away from Γ, VASP relaxed twelve defect structures with PBEsol, and then, with r²SCAN, the best at each charge that the defect held. A relaxation stops, often at its first step in the second functional, once it is predicted to gain under 4 meV more in the first or 8 meV in the second, and that gain is counted. One that runs out of steps may have up to 50 meV left. The size correction (after Kumagai and Oba) uses a static permittivity of 11.3 to 11.7 by axis. Of three sites it is on the one that is lowest at a charge of +1, by 0.08 and 0.64 eV in PBEsol. Its other charges were started only there, and on another site its levels may differ.", "Only the nearest neighbours are listed, so longer bonds may be left out.", "The remaining notes are on the crystal's structure and ground state.", "The gap of an oxide of Zn, Cd, In or tetravalent Sn in r²SCAN is often half the real one."], "caution": "Some of these results are doubtful; see the notes after them.", "structure": {"cell": {"a": 8.923, "c": 4.845}, "sites": [["In", "3e", 0.3698, 0, 0], ["In", "3f", 0.7065, 0, 0.5], ["Te", "1a", 0, 0, 0], ["Te", "2d", "1/3", "2/3", 0.4913], ["O", "6g", 0.0864, 0.2059, 0.2194], ["O", "6g", 0.1285, 0.5887, 0.2677], ["O", "6g", 0.2206, 0.46, 0.7148]], "relaxed_in": "r²SCAN", "starting_structure": "a calculated one from the Materials Project"}, "values": {"host_band_gap_eV": 3.09, "stable_charges": [1, 0], "further_charges_may_be_stable": true, "transition_levels": [{"charges": "+1/0", "above_valence_band_eV": null, "below_conduction_band_eV": null}]}, "ground_state": {"method": "r²SCAN", "program": "our DFT code", "energy_above_hull_meV_per_atom": 0, "magnetic_order": "none"}, "notes_on_the_results": {"notes": ["VASP then ran HSE06 on two of the defect's structures and on the perfect cell, with the atoms held. Those are the states that were stable in r²SCAN or might become so, and the hybrid hasn't tested any other charge. The valence-band top is the perfect cell's highest level, moved by r²SCAN's step from its k-point to the true top, and the gap of 3.1 eV is HSE06's by our DFT code. These values leave out spin–orbit coupling, which hardly changes the ground state's gap.", "As the Fermi level rises through the gap, the defect's charge goes from +1 to 0. (+1/0) isn't settled: at a charge of 0, the search for a trapped electron found only one that has at most a quarter of its orbital on any one atom, and whose depth this method can't give. It isn't known whether the defect can turn negative.", "Counting from the valence-band top, the study from r²SCAN's energies, in the same gap, has (+1/0) not settled.", "At a charge of +1, it has 1 Te at 2.44 Å, 2 In at 2.49 Å and 7 O at 2.78 to 2.97 Å, where O had 1 Te at 1.93 Å, 2 In at 2.16 to 2.20 Å and 4 O at 2.62 to 3.09 Å, and lies 0.4 Å off the site.", "In HSE06 some of the charge is in a band at a charge of 0, so that state is left out.", "At a charge of −1 the extra electrons spread widely from each of the search's usual starting structures that settled in PBEsol, whose conduction band lies too low. So four distorted starting structures were relaxed again at a k-point where that band lies 1.31 eV higher. None gave a settled structure with those electrons localised in the gap. A DX centre isn't ruled out.", "These further numbers aren't settled. A state at a charge of 0 isn't counted, since some of the charge is in a band. If it is counted, then by HSE06's own states, at +1 and 0, (+1/0) lies 0.49 eV inside the conduction band. The energy of an electron in a wide orbital depends on the cell. At its one k-point, the perfect crystal's lowest empty level lies 0.78 eV above the conduction-band bottom, and the electron gains up to 0.13 eV by exchange with itself.", "HSE06 often makes so wide a gap too narrow, by a few tenths of an eV or, in the widest, by over 2 eV, so levels may lie further from one edge or both than is given, and one just inside the true gap may be missed.", "The remaining notes are on the crystal's structure and ground state.", "An estimate puts this formula's other structure higher. It rests on a stored DFT result in our DFT code's r²SCAN+rVV10, shifted by a fit to the scale of our DFT code's r²SCAN. Only the shift depends on a structure that a learned potential relaxed."], "on_the_method": {"known_error": "Twenty donors' levels were 0.13 eV from measured ones on average, but the eight deeper than 0.1 eV were 0.3 off and the worst 1.2."}}, "run_times": {"this_property": ["Our DFT code, r²SCAN single point (27 atoms, 36 k-points): 20 s on 4 vCPUs (Intel Xeon 6975P-C).", "Our DFT code, HSE06 single point with band energies (27 atoms, 36 k-points, bands at 1 k-point): 66 s on 16 vCPUs (AMD EPYC).", "Our DFT code, r²SCAN single point with band energies (27 atoms, 72 k-points, bands at 4 k-points): 27 s on 4 vCPUs (Intel Xeon 6975P-C).", "Our DFT code, r²SCAN DFPT Γ-point phonons, permittivity and Born charges with their ground state (27 atoms, 45 k-points, further k-points of its own for the field's response): 2.2 min on 16 vCPUs (AMD EPYC).", "pydefect, finite-size charge corrections, 15 runs: 1 to 6 s each on 4 vCPUs (AMD EPYC), summing to 37 s.", "Its runs, timed or not, include those on the perfect crystal, and the semilocal search for the defect's structures."]}}